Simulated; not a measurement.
{"formula": "GaCrRuO6", "space_group": "P4_2nm", "property": "magnetic ordering temperature, exchange couplings and magnons", "method": {"name": "r²SCAN linear response, with a classical Monte Carlo", "program": "The DFT code and UppASD 6.0.2"}, "notes": ["The spins are turned slightly, with all the electrons free to relax, and the energy is mapped on E = −Σ J e·e over pairs of unit vectors, so a positive J favours parallel spins.", "The magnons are from linear spin-wave theory without anisotropy.", "The response leaves out the U with which the crystal was relaxed.", "The Curie–Weiss temperature is much rougher than an ordering temperature, and can have the wrong sign where couplings compete.", "A coupling's neighbours are the number of such pairs that an atom of its first site has, on average.", "An element's sites are numbered as they come in the structure.", "The remaining notes are on the crystal's structure and ground state.", "r²SCAN+U can choose the wrong magnetic order, or give one to a crystal that really has none."], "caution": "The crystal's structure or ground state is in some doubt; see the notes after the results.", "values": {"neel_temperature_K": 198, "mean_field_temperature_K": 314, "curie_weiss_temperature_K": -208, "model_keeps_the_order": true, "magnon_bandwidth_meV": 83, "fastest_magnon_speed_km_per_s": 23, "slowest_magnon_speed_km_per_s": 8.9, "mean_spins_with_what_they_induce_μB": {"Cr": 1.96, "Ru": 2.64}, "chief_couplings": [{"pair": "Cr–Ru", "distance_Å": 2.98, "neighbours": 1, "spins": "parallel", "J_meV": 1.2}, {"pair": "Cr–Ru", "distance_Å": 3.51, "neighbours": 2, "spins": "opposed", "J_meV": -19.0}, {"pair": "Cr–Ru", "distance_Å": 3.51, "neighbours": 2, "spins": "parallel", "J_meV": 7.9}, {"pair": "Cr–Ru", "distance_Å": 5.4, "neighbours": 4, "spins": "opposed", "J_meV": 0.7}, {"pair": "Cr–Cr", "distance_Å": 4.5, "neighbours": 4, "spins": "opposed", "J_meV": -1.4}, {"pair": "Cr–Cr", "distance_Å": 5.47, "neighbours": 4, "spins": "opposed", "J_meV": -1.2}, {"pair": "Cr–Cr", "distance_Å": 5.47, "neighbours": 4, "spins": "parallel", "J_meV": -0.6}, {"pair": "Ru–Ru", "distance_Å": 4.5, "neighbours": 4, "spins": "opposed", "J_meV": -9.9}, {"pair": "Ru–Ru", "distance_Å": 6.37, "neighbours": 2, "spins": "parallel", "J_meV": -1.5}, {"pair": "Ru–Ru", "distance_Å": 6.37, "neighbours": 2, "spins": "parallel", "J_meV": -0.5}]}, "structure": {"cell": {"a": 4.501, "c": 8.895}, "sites": [["Ga", "2a", 0, 0, 0], ["Cr", "2a", 0, 0, 0.3296], ["Ru", "2a", 0, 0, 0.6643], ["O", "4c", 0.1936, 0.1936, 0.4983], ["O", "4c", 0.2014, 0.2014, 0.8298], ["O", "4c", 0.1962, 0.1962, 0.1686]], "relaxed_in": "r²SCAN+U (U = 1 eV on Cr)", "starting_structure": "a calculated one from the Alexandria database"}, "ground_state": {"method": "r²SCAN+U", "program": "dft", "energy_above_hull_meV_per_atom": 26, "magnetic_order": "antiferromagnetic"}, "notes_on_the_results": {"notes": ["In this calculation it is an insulator, with a gap of 0.54 eV. That is judged on a k-mesh, between whose points so narrow a gap may close. The moment on O1 (0.16 μB) counts as induced, and not as a spin. Induced moments are by Hirshfeld's partitioning.", "All of one atom's couplings add up to: Cr +61.9, Ru +95.2 meV. In such a sum each counts as positive where it favours this order. The model fades them out between 7 and 14 Å, and each sum is of the faded ones, though the chief couplings are given whole. In the model, parallel spins lie 65 meV per spin above this order, with the structure held.", "In the model this order is stable against every small turn, so no spiral, canting or other order lies lower.", "The response is on a k-mesh of 72 points, with a smearing of 0.05 eV.", "Moments on 4d and 5d elements, here Ru, often shrink when they're turned far, which this model leaves out.", "With the same couplings, quantum spins that all had one S would have mean-field and Curie–Weiss temperatures (S + 1)/S times as large as these classical ones. But the model's moments differ in size, and if the real spins do too, no such factor holds.", "For Cr, Mn, Fe and Ni, r²SCAN's couplings are usually too strong (judging by Alaei et al., arXiv:2504.15764). Classical spins order too low, which partly hides that in the temperature.", "The remaining notes are on the crystal's structure and ground state.", "The crystal has moments on Ru, which has no U, and in our tests on such compounds the gap in r²SCAN+U was typically a third of HSE06's.", "The ground state leaves out spin–orbit coupling, which is strong on Ru, and can change or remove the moments, and with them the order and any gap."]}, "run_times": {"this_property": ["r²SCAN single point (36 atoms, 36 k-points, spin-polarised, light settings): 76 s on 4 vCPUs (AMD EPYC).", "r²SCAN single point with exchange couplings (36 atoms, 72 k-points, spin-polarised): 20 min on 16 vCPUs (Intel Xeon).", "UppASD, classical Heisenberg Monte Carlo temperature scan with the model's ground state and spin waves (8 spins and 1,076 couplings per cell, supercells of some thousands of spins): 4.0 min on 2 vCPUs (AMD EPYC).", "Together these used 5.6 vCPU-hours."]}}